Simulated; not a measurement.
{"formula": "InGa2MoO6", "space_group": "C2/c", "property": "band gap and magnetic moments under pressure", "method": {"name": "r²SCAN+U (U = 2.7 eV on Mo), from cells of slightly less and more volume with the shape and atoms relaxed, at 0 K", "program": "dft", "known_error": "In our tests of r²SCAN on nine mostly stiff crystals without moments, the gap's dE/d ln V was on average 1.0 eV from the measured one and its dE/dP 7 meV per GPa, though a soft crystal's error per GPa can be many times that, and those tests say nothing of a magnet's slopes."}, "notes": ["The remaining notes are on the crystal's structure and ground state.", "The gap in r²SCAN+U may be too narrow, but a U on Mo or W can also open a gap in a crystal that is really a metal.", "r²SCAN+U can choose the wrong magnetic order, or give one to a crystal that really has none."], "values": {"gap_slope_with_pressure_meV_per_GPa": 18.2, "gap_slope_with_log_volume_eV": -3.09, "least_direct_gap_slope_with_log_volume_eV": -2.59, "log_moment_slope_with_log_volume": 0.1, "hydrostatic_bulk_modulus_GPa": 170}, "structure": {"cell": {"a": 9.703, "b": 9.253, "c": 5.492, "beta": 99.87}, "sites": [["In", "4e", 0, 0.0945, 0.25], ["Ga", "8f", 0.1888, 0.4103, 0.3001], ["Mo", "4e", 0, 0.7248, 0.25], ["O", "8f", 0.1147, 0.093, 0.6302], ["O", "8f", 0.1163, 0.258, 0.1121], ["O", "8f", 0.1373, 0.4258, 0.6109]], "relaxed_in": "r²SCAN+U (U = 2.7 eV on Mo)", "starting_structure": "a calculated one from the Alexandria database"}, "ground_state": {"method": "r²SCAN+U", "program": "dft", "energy_above_hull_meV_per_atom": 17, "band_gap_eV": 1.44, "magnetic_order": "antiferromagnetic"}, "notes_on_the_results": {"notes": ["With 2% less and more volume (steps of 0.02 in ln V), and the shape and atoms relaxed, in the same magnetic order, the pressure changes by +3.54 and −3.26 GPa, which is a bulk modulus of 170 GPa. Each 1% of volume changes a by 0.45%, b by 0.31% and c by 0.25%, and the angles too.", "The r²SCAN+U gap changes by +62 meV when squeezed and by −62 meV when stretched, so dE/d ln V is −3.09 eV and dE/dP is 18.2 meV per GPa.", "The least direct gap changes by +52 meV when squeezed and by −52 meV when stretched, so its dE/d ln V is −2.59 eV and its dE/dP is 15.3 meV per GPa.", "The integral of the spin density's size, which is 0.31 μB per atom, changes by −0.19% when squeezed and by +0.20% when stretched, so d ln m/d ln V is 0.10."]}, "run_times": {"this_property": ["r²SCAN+U relaxation in a fixed cell, 7 runs (20 atoms, 180 k-points, spin-polarised): from 32 s (2 steps) to 87 s (5 steps) on 16 vCPUs (AMD EPYC), summing to 7.8 min.", "r²SCAN+U single point with band energies, 3 runs (20 atoms, 180 k-points, bands at 59 k-points, spin-polarised): 40 to 46 s each on 16 vCPUs (AMD EPYC), summing to 2.2 min.", "Together these used 2.7 vCPU-hours."]}}